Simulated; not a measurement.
{"formula": "ZnSnAs2", "space_group": "I-42d", "property": "the elastic constants, and the bulk, shear and Young's moduli", "method": {"name": "small strains, starting from the crystal as relaxed in vdW-DF3-opt2", "program": "VASP 6.6.1", "run_in": "vdW-DF3-opt2", "as_run": ["VASP strained the relaxed crystal, in vdW-DF3-opt2."], "in_general": "The cell is strained slightly along each independent direction, its atoms are relaxed, and the elastic constants are read from the stresses, in the ground state's own method and magnetic order. The moduli are Hill's means for a dense polycrystal at 0 K. They say how a perfect crystal gives at first, and nothing of when it yields or breaks. Our DFT code, VASP or ABINIT gives the forces and stresses, and our own scripts fit the constants to them. Outside our DFT code they also relax the atoms, and they correct VASP's stress for its cutoff."}, "notes": ["VASP strained the relaxed crystal, in vdW-DF3-opt2."], "values": {"bulk_modulus_in_GPa": 56, "shear_modulus_in_GPa": 31, "Young's_modulus_in_GPa": 78}, "structure": {"cell": {"a": 5.888, "c": 11.836}, "sites": [["Zn", "4a", 0, 0, 0], ["Sn", "4b", 0, 0, 0.5], ["As", "8d", 0.2249, 0.25, 0.125]], "relaxed_in": "vdW-DF3-opt2", "starting_structure": "a measured one from the Crystallography Open Database"}, "notes_on_the_results": {"notes": ["Elastic constants in GPa (atoms relaxed under strains of about 2%, x along a and y in the plane of a and b): C₁₁ = 82.6, C₁₂ = 43.1, C₁₃ = 42.6, C₃₃ = 85.1, C₄₄ = 40.7, C₆₆ = 40.9.", "A polycrystal, by Hill's mean: bulk modulus 56.3 GPa, shear modulus 30.8 GPa, Young's modulus 78.2 GPa, Poisson's ratio 0.27."]}, "run_times": {"this_calculation": ["The learned potential PET-OMat, finite-difference Hessian to precondition DFT's relaxation, 4 runs (8 atoms): 9 to 10 s each on 4 vCPUs (AMD EPYC), summing to 37 s.", "VASP, vdW-DF3-opt2 relaxation in a fixed cell for the elastic constants, 4 runs (8 atoms, 12×12×12 k-mesh, 3 steps): 18 to 58 min each on 16 vCPUs, summing to 2.3 h.", "Together these used 37 vCPU-hours."]}}